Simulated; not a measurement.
{"formula": "SrPd2CuGa4", "space_group": "R-3m", "property": "orbital make-up of the electronic states", "method": {"name": "r²SCAN, with Löwdin's projections of the states", "program": "our DFT code", "known_error": "In our tests on 61 crystals, our DFT code and VASP agreed within 0.05 eV on a centre and 1 point on a share nine times in ten, but another choice of orbitals often changes a share by 10 to 60% of itself, and typically moves a centre by 0.1 eV, or by 0.3 for an early metal's d and 0.7 for a metal's p."}, "notes": ["Our DFT code projects the states on free atoms' orbitals, made orthogonal by Löwdin's method, and our own script averages over energy, so counts and shares are approximate.", "A shell's centre is the mean energy of the middle 80% of its filled states, over all its element's atoms, and its marks are the means around their 10% and 90% points. Its count includes its share of the bonds, so a formally empty shell has one too.", "Energies are from the Fermi level, and states are counted down to −12 eV, or −17 for Ga 4s and Ga 4p. A shell may have gaps between its marks, so its centre is a mean and needn't be a level. Weight in a distant band can pull a mark far out, and the centre too.", "Densities of states are of both spins, and are converged to about 5%, except beside narrow peaks and in dips. Those at the Fermi level are averaged over about 0.1 eV, so beside a steep edge they take in its tail.", "The rest of the states lies in shells that aren't named, such as most elements' outer s, or in no orbital, as between the atoms. Most metals' empty p shells aren't projected on, so their neighbours' counts and shares take in part of that weight.", "The empty d shell of Sr is projected on for the shares, and not for the counts.", "The d shell of Sr is wide enough to take in part of the neighbours' states, so its weight at the Fermi level can be too high."], "values": {"filled_shells": {"Pd 4d": {"electrons_per_atom": 9.3, "centre_eV": -3.71, "lower_mark_eV": -5.5, "upper_mark_eV": -2.1}, "Cu 3d": {"electrons_per_atom": 9.7, "centre_eV": -3.67, "lower_mark_eV": -4.9, "upper_mark_eV": -2.7}, "Ga 4s": {"electrons_per_atom": 1.2, "centre_eV": -6.53, "lower_mark_eV": -9.5, "upper_mark_eV": -1.5}, "Ga 4p": {"electrons_per_atom": 2.3, "centre_eV": -3.37, "lower_mark_eV": -8.0, "upper_mark_eV": -0.6}}, "states_at_the_fermi_level_per_eV_per_atom": 0.34, "mean_states_per_eV_per_atom_in_ranges_from_the_fermi_level": {"−1.5 to 0 eV": 0.41, "−0.3 to 0 eV": 0.34, "0 to 0.3 eV": 0.37, "0 to 1.5 eV": 0.32}, "shares_at_the_fermi_level_percent": {"Ga 4p": 53, "Sr 4d": 15, "Pd 4d": 15, "Ga 4s": 7, "Cu 3d": 4, "the rest": 6}, "states_at_the_fermi_level_per_eV_per_atom_of_its_element": {"Sr 4d": 0.42, "Pd 4d": 0.2, "Cu 3d": 0.1, "Ga 4s": 0.05, "Ga 4p": 0.37}}, "structure": {"cell": {"a": 4.265, "c": 27.839}, "sites": [["Sr", "3a", 0, 0, 0], ["Pd", "6c", 0, 0, 0.2288], ["Cu", "3b", 0, 0, 0.5], ["Ga", "6c", 0, 0, 0.1329], ["Ga", "6c", 0, 0, 0.408]], "relaxed_in": "r²SCAN", "starting_structure": "a calculated one from the Alexandria database"}, "ground_state": {"method": "r²SCAN", "program": "our DFT code", "energy_above_hull_meV_per_atom": 97, "magnetic_order": "none"}, "notes_on_the_results": {"notes": ["Within 1.5 eV of the Fermi level the density of states, per eV and atom and averaged over about 0.1 eV, is highest (0.68) at −1.20 eV. It stays above half of that from −2.43 to −0.73 eV, which reaches beyond those 1.5 eV. Within 1.5 eV of the Fermi level it is lowest (0.23) at +1.15 eV."]}, "run_times": {"this_property": ["Our DFT code, r²SCAN single point with density of states, 2 runs (8 atoms, 10×10×10 k-mesh, 18×18×18 k-mesh for the density of states): 33 to 35 s each on 16 vCPUs (AMD EPYC).", "Of these, the runs added for the analysis of the shells (methods run: r²SCAN) used 8.8 vCPU-minutes.", "Of these, the runs added for the analysis of the Fermi level (methods run: r²SCAN) used 9.3 vCPU-minutes.", "A calculation may also rest on runs that weren't added for it."]}}